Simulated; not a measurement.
{"material": "amorphous Si₈₆Mg₁₄ oxide", "family": "silicate glasses and oxynitrides", "design": {"base": "Si", "second": "Mg", "second_percent": 14, "third": null, "third_percent": 0, "fourth": null, "fourth_percent": 0, "nitrogen": 0}, "nominal_atomic_percent": {"Mg": 4.9, "O": 65.03, "Si": 30.07}, "method": "One cell of this glass, which learned potentials quenched from the melt and DFT then relaxed. One cell's values scatter about the glass's. Springs kept the hot anions from pairing. So fast a quench leaves more disorder than a real glass has, and the composition may really crystallise or unmix. VASP then calculated the cells in r²SCAN+rVV10 at one k-point, without spin. A cell counts as relaxed if no force is over 0.15 eV/Å. A learned potential proposes how the ions follow a strain or a field, and directions in which it slides are pinned. That can leave one cell's modulus a fifth too high. The moduli are Voigt's averages, an upper bound. Neighbours are counted within 1.32 times the cation's usual distance to its three nearest anions, and their means are over the cations. The mean bond length averages each kind of bond's median. The formation energy is from the elements' crystals and molecules, whose runs had their own cutoff and k-meshes, with no correction. The electrons' responses are plain r²SCAN's. The spectrum is of independent electrons on a finer mesh, with the empty bands raised by HSE06's shift. Tauc's line is fitted where α is 30,000 to 200,000 per cm, and no gap is given where it ends well below the cells' lowest transitions. The index is at 633 nm, from ε∞ in a finite field, with that spectrum's dispersion.", "check_against_measurements": {"summary": "Against measurements on dense films and bulk glasses of oxides and oxynitrides, this method's mean error, and its root-mean-square error in a change, were: density 1% low and 5% (45 cases); Young's modulus 18% low and 21% (29 cases); index 1% high and 3% (34 cases); dielectric constant κ 3% low and 37% (76 cases); Tauc gap 13% low and 23% (31 cases, and 1 with no value). Over amorphous materials of all sorts, they were 1% high and 2% for 50 bond lengths, and 1% high and 13% for 53 coordination numbers. No formation energy or thermal conductivity was compared.", "properties": {"density": {"bar": "met", "least_change_taken_as_resolved": "12%"}, "Young's modulus": {"bar": "missed, with an error in a change of 21% (23% among films), against a bar of 11% and 64% for predicting no change", "least_change_taken_as_resolved": "26%"}, "refractive index": {"bar": "missed, with an error in a change of 4.1% among films, against a bar of 3.5% and 19% for predicting no change", "least_change_taken_as_resolved": "7%"}, "dielectric constant κ": {"bar": "missed, with an error in a change of 37% (45% among films), against a bar of 15% and 90% for predicting no change", "least_change_taken_as_resolved": "57%"}, "Tauc gap": {"bar": "missed, with an error in a change of 23%, against a bar of 9% and 39% for predicting no change", "least_change_taken_as_resolved": "26%"}, "mean bond length": {"bar": "missed, with an error in a change of 2.7% among films, against a bar of 2% and 22% for predicting no change", "least_change_taken_as_resolved": "4%"}, "mean coordination number": {"bar": "missed, with an error in a change of 13% (15% among films), against a bar of 10% and 69% for predicting no change", "least_change_taken_as_resolved": "17%"}}}, "atoms_in_the_cell": {"Mg": 5, "O": 65, "Si": 30}, "density_g_per_cm3": 2.357, "youngs_modulus_gpa": 73.869, "mean_coordination": 4.086, "mean_bond_length_angstrom": 1.681, "formation_energy_ev_per_atom": -2.967, "bulk_modulus_gpa": 33.737, "shear_modulus_gpa": 32.539, "failures": [], "structure_from_the_learned_potential": {"cubic_cell_side_angstrom": 11.241, "positions_angstrom": {"Mg": [[7.495, 7.805, 7.315], [7.884, 4.242, 0.764], [0.185, 5.822, 5.295], [6.874, 1.649, 1.317], [6.763, 2.394, 9.367]], "O": [[7.142, 0.902, 7.738], [3.84, 0.188, 10.696], [11.092, 3.385, 7.385], [4.538, 0.963, 3.962], [10.266, 7.655, 0.9], [7.479, 1.144, 10.755], [4.091, 8.269, 4.634], [6.528, 7.257, 4.303], [3.185, 1.012, 1.777], [3.455, 6.676, 0.292], [4.901, 2.551, 9.142], [9.885, 11.145, 10.649], [0.677, 4.549, 9.452], [8.455, 2.734, 1.907], [2.294, 2.799, 8.409], [7.269, 6.37, 8.525], [1.489, 5.25, 1.53], [3.988, 4.935, 2.115], [9.941, 4.666, 5.409], [10.566, 8.893, 3.167], [9.986, 0.972, 3.102], [1.887, 5.094, 4.968], [7.652, 4.053, 9.99], [0.134, 6.422, 7.427], [8.407, 0.612, 5.274], [3.483, 4.683, 9.851], [5.614, 3.344, 3.509], [1.658, 7.057, 9.423], [3.558, 5.314, 7.05], [8.533, 7.227, 2.76], [6.579, 5.569, 2.266], [6.012, 3.38, 1.035], [5.735, 11.129, 1.821], [2.777, 2.518, 10.912], [2.905, 7.893, 7.247], [6.857, 9.558, 6.872], [5.239, 10.537, 8.694], [5.237, 9.342, 11.044], [4.423, 6.98, 9.054], [10.912, 3.548, 2.752], [1.255, 0.332, 11.231], [1.724, 9.359, 4.125], [3.738, 9.856, 2.658], [0.028, 7.997, 5.519], [4.481, 5.644, 4.681], [7.745, 10.058, 0.636], [10.148, 5.077, 0.834], [0.012, 1.898, 9.489], [3.784, 3.197, 5.363], [10.793, 10.627, 5.07], [2.951, 9.373, 9.46], [5.79, 5.71, 10.732], [10.607, 2.021, 5.353], [6.26, 8.325, 1.95], [8.15, 6.261, 11.126], [9.336, 8.242, 7.304], [10.357, 6.575, 9.763], [10.913, 6.24, 3.087], [6.184, 2.046, 5.657], [2.687, 7.343, 2.637], [0.657, 8.974, 7.963], [10.687, 1.998, 0.769], [7.808, 10.192, 9.276], [8.528, 2.817, 6.727], [5.38, 7.167, 6.616]], "Si": [[7.189, 5.606, 9.868], [3.325, 4.767, 5.499], [9.748, 6.436, 11.213], [3.035, 8.667, 3.497], [2.711, 1.021, 0.217], [9.94, 0.725, 4.712], [8.268, 10.976, 10.6], [4.062, 6.779, 7.513], [2.063, 8.388, 8.551], [10.017, 3.308, 6.182], [6.948, 7.091, 2.756], [4.985, 2.391, 4.653], [6.75, 10.54, 8.069], [6.223, 9.668, 1.039], [4.267, 5.98, 10.317], [9.984, 2.311, 2.176], [0.449, 6.061, 9.004], [5.106, 7.086, 5.017], [2.9, 6.048, 1.668], [7.579, 1.579, 6.299], [0.007, 4.961, 2.074], [4.314, 10.119, 9.926], [10.844, 8.007, 7.143], [3.484, 3.095, 9.522], [0.729, 3.104, 8.676], [4.251, 0.139, 2.607], [10.071, 7.542, 2.501], [0.167, 9.267, 4.493], [5.468, 4.309, 2.219], [11.071, 1.002, 10.816]]}}, "structure_relaxed_by_dft": {"cubic_cell_side_angstrom": 11.219, "positions_angstrom": {"Mg": [[7.454, 7.772, 7.268], [7.88, 4.231, 0.771], [0.173, 5.828, 5.28], [6.864, 1.641, 1.309], [6.762, 2.388, 9.357]], "O": [[7.13, 0.894, 7.731], [3.842, 0.191, 10.681], [11.059, 3.408, 7.38], [4.541, 0.947, 3.964], [10.264, 7.653, 0.892], [7.472, 1.121, 10.734], [4.11, 8.268, 4.613], [6.536, 7.22, 4.31], [3.196, 1.037, 1.779], [3.45, 6.673, 0.292], [4.905, 2.557, 9.113], [9.878, 11.099, 10.616], [0.683, 4.532, 9.453], [8.43, 2.727, 1.925], [2.291, 2.795, 8.379], [7.247, 6.341, 8.489], [1.484, 5.239, 1.516], [3.979, 4.921, 2.106], [9.893, 4.685, 5.394], [10.55, 8.893, 3.169], [9.978, 0.965, 3.104], [1.867, 5.08, 4.946], [7.657, 4.043, 9.981], [0.14, 6.403, 7.411], [8.398, 0.613, 5.277], [3.473, 4.688, 9.813], [5.603, 3.327, 3.492], [1.658, 7.041, 9.408], [3.539, 5.306, 7.035], [8.525, 7.217, 2.745], [6.575, 5.549, 2.258], [6.004, 3.365, 1.014], [5.729, 11.099, 1.809], [2.778, 2.523, 10.881], [2.887, 7.887, 7.225], [6.832, 9.537, 6.833], [5.23, 10.51, 8.678], [5.221, 9.308, 11.024], [4.407, 6.987, 9.037], [10.896, 3.537, 2.754], [1.257, 0.337, 0.011], [1.732, 9.347, 4.135], [3.717, 9.84, 2.628], [0.028, 7.982, 5.513], [4.46, 5.64, 4.669], [7.739, 10.007, 0.633], [10.113, 5.076, 0.846], [0.015, 1.883, 9.463], [3.774, 3.19, 5.351], [10.788, 10.619, 5.088], [2.933, 9.364, 9.444], [5.78, 5.697, 10.708], [10.585, 2.039, 5.353], [6.232, 8.297, 1.961], [8.125, 6.268, 11.104], [9.297, 8.198, 7.278], [10.335, 6.551, 9.743], [10.902, 6.239, 3.088], [6.177, 2.05, 5.65], [2.678, 7.326, 2.64], [0.632, 8.957, 7.96], [10.641, 1.994, 0.757], [7.793, 10.145, 9.25], [8.507, 2.819, 6.73], [5.37, 7.155, 6.609]], "Si": [[7.18, 5.593, 9.845], [3.306, 4.759, 5.483], [9.723, 6.436, 11.192], [3.035, 8.655, 3.49], [2.714, 1.03, 0.222], [9.932, 0.733, 4.716], [8.26, 10.928, 10.576], [4.045, 6.773, 7.497], [2.047, 8.378, 8.537], [9.986, 3.328, 6.175], [6.943, 7.069, 2.756], [4.977, 2.384, 4.642], [6.736, 10.506, 8.045], [6.211, 9.632, 1.039], [4.259, 5.979, 10.294], [9.963, 2.304, 2.178], [0.451, 6.04, 8.99], [5.104, 7.073, 5.008], [2.894, 6.038, 1.665], [7.564, 1.578, 6.298], [0.007, 4.953, 2.078], [4.304, 10.095, 9.909], [10.81, 7.984, 7.133], [3.482, 3.098, 9.489], [0.726, 3.097, 8.659], [4.25, 0.138, 2.6], [10.062, 7.541, 2.495], [0.175, 9.259, 4.496], [5.46, 4.293, 2.201], [11.05, 0.992, 10.795]]}}, "run_times": ["melt and quench on the learned potential PET-MAD-S 1.6, 6 runs (100 atoms): 2,757 to 3,868 s each on 4 vCPUs (Intel Xeon).", "r²SCAN+rVV10 relaxation in VASP, 6 runs (100 atoms): 273 to 364 s each on 16 vCPUs (AMD EPYC, Intel Xeon).", "r²SCAN response to a field in VASP, 4 runs (100 atoms): 958 to 1,609 s each on 16 vCPUs (AMD EPYC, Intel Xeon).", "r²SCAN response to a field in VASP (again, by damped steps, as the Born charges had missed their sum rule), 3 runs (100 atoms): 1,329 to 2,135 s each on 16 vCPUs (AMD EPYC).", "r²SCAN+rVV10 force constants in VASP, 4 runs (100 atoms): 451 to 747 s each on 16 vCPUs (AMD EPYC, Intel Xeon).", "r²SCAN+rVV10 elastic constants in VASP, 6 runs (100 atoms): 650 to 953 s each on 16 vCPUs (AMD EPYC, Intel Xeon).", "HSE06 levels in VASP, 4 runs (100 atoms): 122 to 197 s each on 16 vCPUs (AMD EPYC, Intel Xeon).", "r²SCAN optical spectrum in VASP, 4 runs (100 atoms): 423 to 802 s each on 16 vCPUs (AMD EPYC, Intel Xeon)."]}